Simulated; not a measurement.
{"formula": "BaAg3In2", "space_group": "Cmcm", "property": "relaxed structure and formation energy", "method": {"name": "r²SCAN", "program": "dft", "known_error": "On alloys and other crystals with few anions or none in our tests, it missed measured formation enthalpies by 0.05 eV per atom and volumes by 1.5% on average. Its competing phases and elements may have used any of our builds. Put on one zero, their energies agreed within 0.13 meV per atom in nine of ten, but about one magnetic run in fifty ended in another state."}, "notes": ["A learned potential took the relaxation's first steps, and DFT finished it. No distortion of lower symmetry was looked for, except any that an order of spins or orbitals brings, so the crystal may be unstable against one.", "The hull is built from a list of measured and predicted phases of these elements, in the same method. Most of those were relaxed by a learned potential and then loosely by DFT, which in a few left the potential's cell as it was.", "In our tests the cohesive energies of 22 transition metals missed by 0.4 eV per atom on average, and a compound carries its elements' errors in proportion.", "The states at the Fermi level are averaged over about 0.1 eV.", "A label such as Ag1 counts that element's sites, in the structure's order.", "The formation energy is relative to bcc Ba, fcc Ag and tetragonal In.", "Our list of phases has no other structure of this formula, so none was compared."], "values": {"formation_energy_eV_per_atom": -0.278, "energy_above_hull_meV_per_atom": 49, "cohesive_energy_eV_per_atom": 2.85, "band_gap_eV": 0.0, "states_at_fermi_level_per_eV_per_atom": 0.51, "unenhanced_sommerfeld_coefficient_mJ_per_K2_per_mol_of_atoms": 1.21, "density_g_per_cm3": 7.47, "volume_Å3_per_atom": 25.57, "magnetic_order": "none", "dimensions_of_bonding": 3, "is_polar": false, "nearest_neighbours_Å": {"Ag–In": 2.8, "Ag–Ag": 2.81, "Ba–Ag": 3.51}, "neighbours": {"Ba": "11 Ag (9 at 3.51 to 3.75 and 2 at 4.38 Å) and 8 In (4 at 3.91 and 4 at 4.03 Å)", "Ag1": "4 Ag (2 at 2.81 and 2 at 3.24 Å), 4 In at 2.88 Å and 3 Ba (1 at 3.51 and 2 at 3.75 Å)", "Ag2": "4 In (2 at 2.80 and 2 at 2.95 Å), 3 Ag (1 at 2.81 and 2 at 3.33 Å) and 4 Ba (1 at 3.56, 2 at 3.65 and 1 at 4.38 Å) [1 more Ag at 4.14 Å]", "In": "6 Ag (2 at 2.80, 2 at 2.88 and 2 at 2.95 Å), 2 In at 2.99 Å and 2 Ba at 3.91 Å"}, "lowest_mixture_of_other_formulas": [{"formula": "BaIn2", "space_group": "Imma", "share_of_atoms": 0.5, "formation_energy_eV_per_atom": -0.655, "structure_is_from": "the Materials Project"}, {"formula": "Ag", "share_of_atoms": 0.5}], "energy_above_that_mixture_meV_per_atom": 49}, "structure": {"cell": {"a": 11.08, "b": 9.271, "c": 5.975}, "sites": [["Ba", "4c", 0, 0.1889, 0.25], ["Ag", "4c", 0, 0.5672, 0.25], ["Ag", "8g", 0.1867, 0.7725, 0.25], ["In", "8e", 0.285, 0, 0]], "relaxed_in": "r²SCAN", "before_relaxation": {"source": "a calculated one from the Alexandria database", "space_group": "Cmcm", "cell": {"a": 11.11, "b": 9.253, "c": 6.151}, "sites": [["Ba", "4c", 0, 0.1832, 0.25], ["Ag", "4c", 0, 0.5623, 0.25], ["Ag", "8g", 0.1779, 0.7786, 0.25], ["In", "8e", 0.2858, 0, 0]]}}, "notes_on_the_results": {"notes": ["No lower state came from starting with parallel spins."]}, "run_times": {"relaxation_and_ground_state": ["The learned potential PET-MAD, first guess at the structure, which DFT may not use (12 atoms): 11 s on 4 vCPUs (Intel Xeon).", "r²SCAN single point, 4 runs (12 atoms): from 16 s (120 k-points, light settings) to 28 s (120 k-points, spin-polarised, light settings) on 4 vCPUs (AMD EPYC), summing to 82 s.", "r²SCAN single point (12 atoms, 288 k-points): 8 s on 16 vCPUs (AMD EPYC).", "r²SCAN relaxation, 2 runs (12 atoms): 17 s (128 k-points, 6 steps) and 19 s (288 k-points, 4 steps) on 16 vCPUs (AMD EPYC).", "r²SCAN single point with band energies (12 atoms, 180 k-points, bands at 150 k-points): 16 s on 16 vCPUs (AMD EPYC).", "Together these used 22 vCPU-minutes."]}}